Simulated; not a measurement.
{"step": "Ru(tmm)* + O* → Ru(CH2C(CH)CH2)* + OH*", "abbreviations": {"tmm": "trimethylenemethane, C4H6"}, "face": "Ru(10-15)", "about": "Part of a network of reactions for the thermal atomic layer deposition of Ru on itself. The slab was cut from the crystal at rev-vdW-DF2's lattice (a = 2.711, c = 4.276 Å), and is 7.2 Å thick, with its lowest 50% of atoms held. It has narrow (0001) terraces, between steps of both close-packed sorts. In rev-vdW-DF2's tests of this slab with Cl, CO and an adatom, a finer k-mesh than the energies' moved an energy of adsorption by up to 0.01 eV (0.6%), a wider cell (where the site was the same) by 0.01 eV (0.6%), and more held layers by 0.13 eV (7.0%), where the percentages are of those energies' mean size.", "method": "Plane-wave PAW DFT in our DFT code. rev-vdW-DF2 made the structures and vibrations, from starts that learned potentials proposed, and r²SCAN+rVV10, optB88-vdW and RPBE are single points on those structures. optB88-vdW is close kin to rev-vdW-DF2, so their agreement shows little, and RPBE has no dispersion, so it binds large fragments too weakly. A star marks what is adsorbed. Each fragment is alone in its cell on a clean face, where a film that grows is crowded and rough. Energies are electronic, with no zero-point energy unless they say so. The slab is Ru80, with its lowest 40 atoms held, in a cell of 1.35 nm² by 25 Å, with a dipole correction. Its k-mesh is 2×2 shifted for structures and 3×3 for energies, which are extrapolated from a Gaussian smearing of 0.2 eV. Each energy had a search for lower electronic states. rev-vdW-DF2's also tested for a magnet, and the other methods have spin only where it found one. Wavenumbers are with the slab held still, so by the reduced mass the stretch of a bond to one of its atoms is too low, by up to about half where that atom is much the lighter. Reactants and products are each at their lowest found, and apart, from runs that aren't among those timed here. Atoms count as bonded within 1.22 times the sum of their covalent radii plus 0.1 Å, and hollows of different stacking aren't told apart.", "search": "The learned potential PET-MAD began 18 scans and 40 guesses with the bonds half made, and refined the lowest, which it also tried at 24 other places. Another learned potential climbed from 32 copies of the lowest tops. DFT tried 3 of the lowest paths, and a lower one may exist. Moves between sites and conformers are taken to be faster than the step. One calculator jumped between all these structures, which is the likely cause of any warning on its trajectory's energy.", "known_errors": ["Against 15 barriers of small molecules on Ru, Rh, Ir and NiAl, derived from measurements (three are those of functionals that match molecular beams, one of them RPBE), the mean absolute error was 0.41 eV (46% of the mean size) in rev-vdW-DF2, 0.50 (55%) in r²SCAN+rVV10, 0.35 (39%) in optB88-vdW and 0.16 (18%) in RPBE. On average rev-vdW-DF2 put the 7 from the gas 0.56 eV (77%) too low, the 5 splittings on the surface 0.29 eV (31%) too low and the 3 recombinations 0.28 eV (22%) too high. In rev-vdW-DF2, 29 differences between them of over 0.2 eV (0.87 on average) were 58% off, and 86% had the right sign. So rev-vdW-DF2 missed our pass mark (0.2 eV and 25%, with differences under 50% off and 85% right in sign). RPBE met it. Trends between faces are barely tested. No measured case had a halogen, a precursor or a large ligand, or was on Mo or a silicide.", "In all 26 whole reactions that were checked against tabulated enthalpies (of metal halides, carbonyls and RuO₄), all four methods put the way from the gaseous precursor to the film too far uphill, by a mean 1.6 to 1.9 eV a molecule (47% to 57% of the mean size). Their spread doesn't show this error, and how it's shared among the steps is unknown.", "A random 162 steps were searched again on PET-MAD alone, about three times as hard and from another seed. In rev-vdW-DF2 its top was over 0.1 eV lower (about 14% of a typical barrier) in 24, and that much higher in 11. Only 10 of the lower ones were converged saddles that lead to the products, and those were at most 0.5 eV lower.", "As a test of the program alone, VASP made r²SCAN+rVV10 single points on the same structures for 1099 steps of smaller fragments without spin. Its barriers differed from our DFT code's by a mean 0.004 eV (0.6% of their mean size), and by at most 0.03."], "outcome": "The top is a saddle that was converged on DFT's forces, with a negative curvature along its mode. DFT relaxations from its two sides gave the structures before and after it. Those could stop at 0.05 eV/Å, so either may be a shelf and no true minimum.", "top_above_the_reactants_eV": {"rev-vdW-DF2": 1.8, "r²SCAN+rVV10": 1.84, "optB88-vdW": 1.92, "RPBE": 1.99, "range": "0.19 eV, 10% of their mean size (0.12 eV without RPBE)"}, "reaction_energy_eV": {"rev-vdW-DF2": 0.21, "r²SCAN+rVV10": 0.17, "optB88-vdW": 0.25, "RPBE": 0.43, "range": "0.26 eV, 98% of their mean size (0.08 eV without RPBE)", "signs": "agree"}, "rates": {"about": "By transition-state theory, at kT/h over the highest in free energy of the top and the two sides, with no tunnelling, diffusion or count of equivalent paths. Where two fragments meet, a constant is per site, and is to be multiplied by both coverages. The adsorbate's atoms vibrate harmonically on a rigid slab, with imaginary modes and those under 50 cm⁻¹ raised to that, which understates the entropy of what is loosely bound.", "°C": [200, 300, 400], "forward": {"rev-vdW-DF2_zero_point_change_to_the_top_eV": -0.14, "rev-vdW-DF2_prefactor_over_the_top_at_300_°C_per_s": "1.9e+12", "log10_rate_constant_per_s": {"rev-vdW-DF2": [-5.5, -2.4, -0.1], "r²SCAN+rVV10": [-5.9, -2.7, -0.4], "optB88-vdW": [-6.7, -3.3, -1.0], "RPBE": [-7.4, -4.0, -1.5], "range": [1.9, 1.6, 1.4], "range_without_RPBE": [1.2, 0.9, 0.9]}}, "backward": {"rev-vdW-DF2_zero_point_change_to_the_top_eV": -0.15, "rev-vdW-DF2_prefactor_over_the_top_at_300_°C_per_s": "3.3e+12", "log10_rate_constant_per_s": {"rev-vdW-DF2": [-2.9, -0.2, 1.7], "r²SCAN+rVV10": [-3.8, -0.9, 1.1], "optB88-vdW": [-3.7, -0.8, 1.2], "RPBE": [-2.6, 0.1, 2.0], "range": [1.2, 1.0, 0.9], "range_without_RPBE": [0.9, 0.7, 0.6]}}}, "in_rev-vdW-DF2": {"apart": {"Ru(tmm)*": "Ru to 5 Ru; C to 1 Ru (×3)", "O*": "O to 2 Ru", "Ru(CH2C(CH)CH2)*": "Ru to 5 Ru; C to 1 Ru (×3)", "OH*": "O to 2 Ru"}, "along_the_path": {"before": {"eV_against_the_top_on_the_structures_mesh": -1.69, "parting_C9–H10_Å": 1.09, "forming_H10–O12_Å": 3.03, "bonded": "Ru to 5 Ru; C to 1 Ru (×2); C to 2 Ru; O to 3 Ru"}, "top": {"eV_against_the_top_on_the_structures_mesh": 0.0, "parting_C9–H10_Å": 1.53, "forming_H10–O12_Å": 1.22, "bonded": "Ru to 5 Ru; C to 1 Ru (×2); C to 2 Ru; H to 1 Ru; O to 3 Ru"}, "after": {"eV_against_the_top_on_the_structures_mesh": -0.62, "parting_C9–H10_Å": 2.97, "forming_H10–O12_Å": 0.97, "bonded": "Ru to 5 Ru; C to 1 Ru (×2); C to 2 Ru; O to 3 Ru"}}, "at_the_top": {"bonds_to_the_slab_Å": {"Ru1–Ru(s)": [2.47, 2.53, 2.53, 2.62, 2.72], "C5–Ru(s)": [2.2], "C6–Ru(s)": [2.23], "C9–Ru(s)": [2.17, 2.25], "H10–Ru(s)": [1.96], "O12–Ru(s)": [2.09, 2.11, 2.15]}, "own_bonds_Å": {"Ru1–C2": 2.1, "C2–C5": 1.46, "C5–C6": 1.45, "C5–C9": 1.46, "H10–O12": 1.22}, "bader_charge_e": -1.09, "bader_charges_e": {"Ru1": 0.16, "C2": -0.19, "C5": -0.05, "C6": -0.18, "C9": -0.45, "O12": -0.97}, "work_function_eV": {"clean": 4.87, "with_it": 4.54}, "d_band_centre_of_the_bonded_atoms_when_clean_eV": -1.44, "largest_move_of_a_slab_atom_Å": 0.17, "wavenumbers_cm-1": "1490i 94 116 170 176 186 202 277 316 355 371 405 426 465 518 599 621 678 717 827 867 920 964 989 1005 1132 1256 1282 1387 1411 1412 2886 2948 2995 3025 3082", "structure_Å": "Ru1 0.00 0.00 0.54; C2 0.84 -0.16 2.46; H3 0.29 -0.96 2.99; H4 0.73 0.82 2.94; C5 2.21 -0.52 2.09; C6 2.68 -1.89 2.04; H7 2.01 -2.66 2.44; H8 3.74 -2.06 2.25; C9 3.07 0.47 1.45; H10 3.06 2.00 1.52; H11 4.16 0.40 1.64; O12 3.13 3.09 0.97; Ru(s) -0.14 1.47 -1.51; Ru(s) 0.20 -1.38 -1.50; Ru(s) -2.21 -0.20 -0.68; Ru(s) 2.01 1.58 -0.07; Ru(s) 2.43 -1.09 -0.02; Ru(s) 4.16 3.23 -0.85; Ru(s) 1.83 4.35 -0.11"}}, "run_times": ["a search for a fragment's poses with the learned potential PET-MAD (91 atoms): 1,104 s on 16 vCPUs (Intel Xeon).", "a search for a step's saddles with the learned potential PET-MAD (92 atoms): 1,738 s on 16 vCPUs (AMD EPYC).", "rev-vdW-DF2 search for a saddle and its ends in our DFT code, with the learned potential PET-MAD choosing the steps, 2 runs (92 atoms): 1,140 to 1,164 s each on 16 vCPUs (AMD EPYC, Intel Xeon).", "rev-vdW-DF2 relaxation of a slab in our DFT code (80 atoms): 45 s on 16 vCPUs (AMD EPYC).", "rev-vdW-DF2 single point on a slab in our DFT code, with a search for lower electronic states, 3 runs (80 to 92 atoms): 31 to 655 s each on 16 vCPUs (AMD EPYC, Intel Xeon).", "r²SCAN+rVV10 single point on a slab in our DFT code, with a search for lower electronic states, 2 runs (80 to 92 atoms): 170 to 445 s each on 16 vCPUs (AMD EPYC, Intel Xeon).", "optB88-vdW single point on a slab in our DFT code, with a search for lower electronic states, 2 runs (80 to 92 atoms): 45 to 157 s each on 16 vCPUs (AMD EPYC).", "RPBE single point on a slab in our DFT code, with a search for lower electronic states, 2 runs (80 to 92 atoms): 39 to 86 s each on 16 vCPUs (AMD EPYC).", "searches for saddles and their ends with a learned potential, and not DFT (92 atoms): 18 s on one shared H100.", "rev-vdW-DF2 force constants of an adsorbate by finite differences in our DFT code, 2 runs (92 atoms): 835 to 1,002 s each on 16 vCPUs (AMD EPYC)."]}